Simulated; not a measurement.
{"formula": "CaLaCrTaO6", "space_group": "Pc", "property": "altermagnetism and spin splitting", "method": {"name": "r²SCAN+U (U = 1 eV on Cr)", "program": "dft", "known_error": "Its classing of a given order agreed with a second analysis for all 137 antiferromagnets in our tests, so it is as sure as the calculated order and structure."}, "notes": ["These values belong to the calculated collinear order, which may well not be the real one, and another order would have others.", "The values leave out spin–orbit coupling.", "The remaining notes are on the crystal's structure and ground state.", "In our tests on oxides, the gap in r²SCAN with a U missed measured ones by 0.5 eV on average, and was about as often too wide as too narrow.", "r²SCAN+U can choose the wrong magnetic order, or give one to a crystal that really has none."], "caution": "The crystal's structure or ground state is in some doubt; see the notes after the results.", "structure": {"cell": {"a": 5.443, "b": 5.569, "c": 10.038, "beta": 122.27}, "sites": [["Ca", "2a", 0, 0.2034, 0], ["La", "2a", 0.4506, 0.2894, 0.4918], ["Cr", "2a", 0.2186, 0.2522, 0.7452], ["Ta", "2a", 0.7205, 0.2472, 0.2443], ["O", "2a", 0.0519, 0.0328, 0.2951], ["O", "2a", 0.3879, 0.458, 0.1977], ["O", "2a", 0.4461, 0.0306, 0.683], ["O", "2a", 0.6153, 0.2868, 0.026], ["O", "2a", 0.8431, 0.2063, 0.468], ["O", "2a", 0.9922, 0.4697, 0.8105]], "relaxed_in": "r²SCAN+U (U = 1 eV on Cr)", "starting_structure": "a calculated one from the Materials Project"}, "values": {"is_altermagnet": false, "largest_spin_moment_within_a_sphere_μB": 3.05, "best_other_order_less_best_altermagnet_meV_per_magnetic_atom": -4.3}, "ground_state": {"method": "r²SCAN+U", "program": "dft", "energy_above_hull_meV_per_atom": 70, "magnetic_order": "antiferromagnetic"}, "notes_on_the_results": {"notes": ["In the calculated order, spins are opposed in all of the Cr–Cr pairs at 5.44 Å and in all at 5.57 Å. The real crystal's pattern can be another.", "It isn't an altermagnet, since a translation takes one spin's atoms to the other's, which makes the two spins' bands the same at every k-point. Of the orders that were searched, the best altermagnet lies 4.3 meV per Cr higher. That compares the best order of each sort on the structure and k-points of the search's rougher runs, and so leaves out what each gains by relaxing.", "The remaining notes are on the crystal's structure and ground state.", "The lowest calculated mixture of competing phases rests on the fitted energy of Cr, with which that metal's compounds are usually off by 0.1 eV for each of its atoms, and seldom by over 0.3. Alloys and other metal-rich compounds of Cr are left out in r²SCAN+U, and one of them might lower the mixture."]}}